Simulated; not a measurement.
{"formula": "BaAl2Si2O8", "space_group": "P2_1/c", "property": "phonon spectrum", "method": {"name": "harmonic phonons by finite displacements in r²SCAN", "program": "The DFT code for the forces and phonopy 4.13 for the interpolation, with our own scripts for the force constants and sums", "known_error": "In our tests of r²SCAN on insulators without moments, the highest optical frequency at Γ, without any longitudinal shift, was typically 1.3% from the measured one (91 crystals) and the entropy at 298 K 1.2% (62), with nine in ten within about 6 and 4%, but one soft polar mode was 30% too low."}, "notes": ["The force constants are from frozen waves at 8 distinct wavevectors, on a superlattice that is at least 17 Å across.", "The LO–TO splitting is from Born charges and ε∞ found by perturbation theory with r²SCAN.", "The optical frequencies at Γ are without the shift of the longitudinal modes.", "The sums over the modes are given whether or not the crystal survives to each temperature, and leave out anharmonicity and thermal expansion.", "An instability between the calculated wavevectors could be missed, as could a weak one to a uniform strain.", "The Debye temperature is that of a Debye spectrum with the same mean frequency, and can lie far from the usual one, which rests on the sound waves.", "The dispersion's lines are in the reciprocal axes of the conventional cell, and run from Γ up to the wave that doubles the primitive cell. A point with * is interpolated, which is least sure for the lowest branches, and can make a real mode imaginary. At ζ = 0 the longitudinal modes have their shift for that direction. Only the lowest and the highest modes are listed, and … stands for the rest.", "Wavevectors q are in the reciprocal axes of the conventional cell.", "The remaining notes are on the crystal's structure and ground state.", "The gap in r²SCAN is typically 20 to 30% too narrow, by our tests."], "structure": {"cell": {"a": 8.588, "b": 9.606, "c": 9.078, "beta": 90.17}, "sites": [["Ba", "4e", 0.249, 0.0887, 0.1028], ["Al", "4e", 0.0724, 0.6932, 0.0638], ["Al", "4e", 0.4306, 0.0785, 0.7246], ["Si", "4e", 0.0628, 0.0834, 0.7321], ["Si", "4e", 0.4409, 0.6988, 0.0684], ["O", "4e", 0.0039, 0.5727, 0.1945], ["O", "4e", 0.0456, 0.6364, 0.6315], ["O", "4e", 0.0502, 0.1849, 0.5905], ["O", "4e", 0.2408, 0.0885, 0.794], ["O", "4e", 0.265, 0.6646, 0.0199], ["O", "4e", 0.4404, 0.1846, 0.57], ["O", "4e", 0.4558, 0.6407, 0.6278], ["O", "4e", 0.4993, 0.5903, 0.1962]], "relaxed_in": "r²SCAN", "starting_structure": "a measured one from the Crystallography Open Database"}, "values": {"has_imaginary_modes": false, "highest_frequency_cm-1": 1129, "optical_frequencies_at_gamma_cm-1": [66, 66, 71, 74, 78, 78, 85, 88, 89, 94, 104, 104, 108, 112, 117, 122, 124, 128, 128, 133, 136, 146, 148, 151, 161, 161, 164, 166, 166, 173, 181, 183, 200, 200, 208, 213, 214, 220, 227, 229, 232, 234, 239, 243, 244, 246, 258, 269, 271, 278, 285, 287, 295, 300, 302, 318, 319, 324, 337, 341, 349, 353, 356, 361, 364, 366, 374, 377, 383, 387, 392, 396, 396, 396, 420, 420, 433, 438, 441, 442, 454, 459, 459, 461, 469, 473, 478, 483, 493, 508, 510, 515, 531, 555, 560, 570, 571, 580, 586, 592, 616, 632, 636, 644, 659, 673, 679, 686, 689, 693, 700, 704, 711, 717, 721, 724, 725, 741, 755, 778, 792, 916, 918, 931, 932, 942, 942, 949, 951, 953, 964, 968, 970, 982, 987, 988, 988, 989, 993, 993, 993, 995, 1005, 1025, 1027, 1027, 1041, 1046, 1047, 1075, 1082, 1086, 1092], "highest_longitudinal_frequency_at_gamma_cm-1": 1129, "frequencies_at_zone_boundary_cm-1": {"q = (1/2, 0, 0)": [49, 49, 65, 68, 70, 70, 78, 79, 80, 82, 82, 83, 95, 102, 102, 105, 107, 108, 120, 120, 122, 125, 134, 136, 141, 142, 148, 152, 153, 155, 172, 178, 181, 183, 186, 193, 194, 195, 199, 200, 215, 225, 226, 232, 237, 238, 244, 254, 265, 269, 273, 277, 280, 282, 286, 307, 309, 310, 311, 317, 325, 335, 344, 344, 353, 356, 362, 365, 379, 380, 382, 382, 391, 395, 396, 402, 406, 409, 422, 431, 431, 432, 436, 446, 458, 464, 469, 471, 483, 486, 488, 496, 497, 509, 512, 514, 557, 566, 566, 569, 595, 595, 618, 621, 630, 646, 654, 655, 664, 681, 684, 690, 692, 693, 706, 712, 715, 717, 736, 738, 756, 760, 762, 772, 916, 918, 931, 938, 943, 945, 948, 949, 960, 967, 968, 973, 975, 979, 982, 989, 990, 993, 998, 1002, 1010, 1011, 1026, 1030, 1032, 1044, 1047, 1052, 1076, 1088, 1114, 1116], "q = (0, 1/2, 0)": [56, 56, 60, 60, 67, 67, 84, 84, 89, 89, 92, 92, 95, 95, 100, 100, 108, 108, 123, 123, 129, 129, 131, 131, 152, 152, 155, 155, 160, 160, 167, 167, 183, 183, 188, 188, 202, 202, 205, 205, 219, 219, 224, 224, 229, 229, 244, 244, 263, 263, 266, 266, 287, 287, 295, 295, 318, 318, 322, 322, 326, 326, 340, 340, 349, 349, 360, 360, 371, 371, 382, 382, 393, 393, 399, 399, 422, 422, 429, 429, 433, 433, 444, 444, 451, 451, 469, 469, 471, 471, 491, 491, 510, 510, 540, 540, 555, 555, 558, 558, 594, 594, 616, 616, 624, 624, 655, 655, 679, 679, 692, 692, 696, 696, 702, 702, 722, 722, 728, 728, 760, 760, 776, 776, 921, 921, 933, 933, 946, 946, 952, 952, 965, 965, 976, 976, 984, 984, 990, 990, 990, 990, 997, 997, 1010, 1010, 1018, 1018, 1036, 1036, 1063, 1063, 1084, 1084, 1090, 1090], "q = (0, 0, 1/2)": [57, 57, 60, 60, 71, 71, 80, 80, 87, 87, 93, 93, 101, 101, 105, 105, 110, 110, 115, 115, 118, 118, 127, 127, 148, 148, 154, 154, 162, 162, 176, 176, 181, 181, 187, 187, 202, 202, 211, 211, 222, 222, 225, 225, 234, 234, 256, 256, 262, 262, 270, 270, 273, 273, 287, 287, 302, 302, 319, 319, 338, 338, 346, 346, 360, 360, 364, 364, 370, 370, 373, 373, 380, 380, 403, 403, 415, 415, 424, 424, 435, 435, 450, 450, 457, 457, 468, 468, 476, 476, 491, 491, 501, 501, 540, 540, 557, 557, 570, 570, 585, 585, 614, 614, 634, 634, 659, 659, 677, 677, 687, 687, 689, 689, 714, 714, 721, 721, 729, 729, 737, 737, 789, 789, 916, 916, 933, 933, 942, 942, 952, 952, 964, 964, 978, 978, 982, 982, 988, 988, 990, 990, 996, 996, 1010, 1010, 1020, 1020, 1038, 1038, 1075, 1075, 1080, 1080, 1088, 1088], "q = (1/2, 1/2, 0)": [60, 60, 70, 70, 70, 70, 77, 77, 86, 86, 91, 91, 97, 97, 100, 100, 118, 118, 121, 121, 127, 127, 134, 134, 144, 144, 151, 151, 154, 154, 161, 161, 183, 183, 188, 188, 190, 190, 203, 203, 215, 215, 222, 222, 227, 227, 252, 252, 265, 265, 274, 274, 292, 292, 297, 297, 313, 313, 326, 326, 330, 330, 340, 340, 349, 349, 367, 367, 374, 374, 388, 388, 391, 391, 398, 398, 416, 416, 420, 420, 433, 433, 444, 444, 451, 451, 470, 470, 475, 475, 487, 487, 510, 510, 512, 512, 547, 547, 592, 592, 606, 606, 612, 612, 632, 632, 653, 653, 682, 682, 688, 688, 691, 691, 702, 702, 734, 734, 738, 738, 748, 748, 757, 757, 921, 921, 930, 930, 945, 945, 954, 954, 960, 960, 974, 974, 980, 980, 983, 983, 996, 996, 997, 997, 1008, 1008, 1026, 1026, 1041, 1041, 1046, 1046, 1082, 1082, 1114, 1114], "q = (1/2, 0, 1/2)": [64, 64, 66, 66, 75, 75, 75, 75, 81, 81, 82, 82, 98, 98, 99, 99, 114, 114, 118, 118, 131, 131, 137, 137, 142, 142, 143, 143, 163, 163, 165, 165, 171, 171, 173, 173, 203, 203, 208, 208, 219, 219, 224, 224, 245, 245, 250, 250, 262, 262, 275, 275, 284, 284, 296, 296, 312, 312, 321, 321, 335, 335, 350, 350, 354, 354, 359, 359, 372, 372, 381, 381, 388, 388, 400, 400, 410, 410, 421, 421, 426, 426, 439, 439, 462, 462, 478, 478, 480, 480, 489, 489, 504, 504, 516, 516, 561, 561, 570, 570, 604, 604, 613, 613, 651, 651, 657, 657, 662, 662, 684, 684, 694, 694, 711, 711, 725, 725, 730, 730, 752, 752, 765, 765, 916, 916, 935, 935, 942, 942, 952, 952, 960, 960, 972, 972, 976, 976, 987, 987, 994, 994, 1002, 1002, 1009, 1009, 1026, 1026, 1034, 1034, 1055, 1055, 1093, 1093, 1101, 1101], "q = (1/2, 1/2, 1/2)": [66, 66, 67, 67, 75, 75, 76, 76, 85, 85, 87, 87, 103, 103, 105, 105, 110, 110, 112, 112, 126, 126, 128, 128, 144, 144, 146, 146, 165, 165, 166, 166, 182, 182, 184, 184, 193, 193, 196, 196, 221, 221, 225, 225, 239, 239, 240, 240, 271, 271, 273, 273, 292, 292, 302, 302, 306, 306, 319, 319, 335, 335, 345, 345, 354, 354, 368, 368, 370, 370, 388, 388, 389, 389, 395, 395, 413, 413, 424, 424, 424, 424, 435, 435, 456, 456, 474, 474, 477, 477, 486, 486, 507, 507, 512, 512, 573, 573, 577, 577, 609, 609, 609, 609, 634, 634, 649, 649, 676, 676, 689, 689, 698, 698, 710, 710, 734, 734, 737, 737, 746, 746, 752, 752, 924, 924, 926, 926, 948, 948, 950, 950, 962, 962, 972, 972, 981, 981, 983, 983, 996, 996, 998, 998, 1012, 1012, 1014, 1014, 1042, 1042, 1054, 1054, 1097, 1097, 1097, 1097], "q = (0, 1/2, 1/2)": [69, 69, 71, 71, 75, 75, 75, 75, 79, 79, 90, 90, 93, 93, 100, 100, 112, 112, 122, 122, 128, 128, 133, 133, 140, 140, 158, 158, 164, 164, 168, 168, 171, 171, 194, 194, 196, 196, 218, 218, 218, 218, 226, 226, 230, 230, 252, 252, 264, 264, 270, 270, 280, 280, 286, 286, 303, 303, 324, 324, 332, 332, 342, 342, 356, 356, 363, 363, 372, 372, 381, 381, 383, 383, 404, 404, 418, 418, 421, 421, 433, 433, 445, 445, 449, 449, 468, 468, 478, 478, 483, 483, 512, 512, 548, 548, 558, 558, 566, 566, 584, 584, 618, 618, 627, 627, 651, 651, 678, 678, 690, 690, 699, 699, 716, 716, 716, 716, 725, 725, 756, 756, 775, 775, 923, 923, 928, 928, 946, 946, 949, 949, 968, 968, 976, 976, 983, 983, 988, 988, 992, 992, 995, 995, 1009, 1009, 1023, 1023, 1025, 1025, 1074, 1074, 1085, 1085, 1089, 1089]}, "dispersion_cm-1": {"(ζ, 0, 0)": {"ζ = 0": [0, 0, 0, 66, 66, 74, 76, 78, 78, 85, 88, 89, 94, 104, 104, 108, 112, "…", 1057, 1075, 1082, 1092, 1129], "ζ = 1/4*": [30, 36, 57, 61, 67, 73, 74, 77, 81, 83, 85, 90, 90, 103, 104, "…", 1054, 1076, 1085, 1101, 1125], "ζ = 1/2": [49, 49, 65, 68, 70, 70, 78, 79, 80, 82, 82, 83, 95, 102, 102, "…", 1052, 1076, 1088, 1114, 1116]}, "(0, ζ, 0)": {"ζ = 0": [0, 0, 0, 66, 66, 71, 74, 78, 78, 85, 88, 89, 94, 104, 104, 112, 113, "…", 1068, 1082, 1086, 1088, 1092], "ζ = 1/4*": [31, 32, 54, 66, 67, 75, 79, 79, 81, 81, 86, 89, 94, 100, 104, "…", 1067, 1083, 1087, 1087, 1092], "ζ = 1/2": [56, 56, 60, 60, 67, 67, 84, 84, 89, 89, 92, 92, 95, 95, 100, 100, 108, 108, 123, 123, 129, 129, 131, 131, 152, 152, 155, 155, 160, 160, "…", 1018, 1018, 1036, 1036, 1063, 1063, 1084, 1084, 1090, 1090]}, "(0, 0, ζ)": {"ζ = 0": [0, 0, 0, 66, 66, 71, 74, 78, 78, 88, 89, 91, 94, 104, 108, 112, 113, "…", 1075, 1082, 1083, 1088, 1092], "ζ = 1/4*": [31, 33, 46, 69, 69, 73, 73, 75, 79, 86, 88, 95, 96, 106, 109, "…", 1077, 1081, 1084, 1085, 1091], "ζ = 1/2": [57, 57, 60, 60, 71, 71, 80, 80, 87, 87, 93, 93, 101, 101, 105, 105, 110, 110, 115, 115, 118, 118, 127, 127, 148, 148, 154, 154, 162, 162, "…", 1020, 1020, 1038, 1038, 1075, 1075, 1080, 1080, 1088, 1088]}}, "density_of_states": {"bin_width_cm-1": 100, "percent_of_modes": [9, 15, 12, 12, 11, 6, 8, 7, 0, 13, 7, 1]}, "mean_frequency_cm-1": 488, "mean_frequency_by_element_cm-1": {"Ba": 93, "Al": 491, "Si": 600, "O": 509}, "debye_temperature_of_the_mean_frequency_K": 937, "widest_gap_cm-1": 119, "branch_groups": [{"branches": 124, "range_cm-1": [0, 797], "kinetic_energy_percent": {"O": 58, "Al": 18, "Si": 14}}, {"branches": 32, "range_cm-1": [916, 1129], "kinetic_energy_percent": {"O": 73, "Si": 23}}], "zero_point_energy_meV_per_atom": 90.8, "vibrational_free_energy_meV_per_atom": {"50 K": 91, "100 K": 89, "200 K": 81, "298 K": 67, "600 K": -6, "1000 K": -156}, "vibrational_entropy_J_per_K_mol_atoms": {"50 K": 1.3, "100 K": 4.4, "200 K": 10.8, "298 K": 16.5, "600 K": 29.8, "1000 K": 41.4}, "isochoric_heat_capacity_J_per_K_mol_atoms": {"50 K": 2.7, "100 K": 6.5, "200 K": 12.2, "298 K": 16.1, "600 K": 21.6, "1000 K": 23.6}, "isochoric_specific_heat_at_298_K_J_per_g_K": 0.557, "mean_on_site_force_constant_N_per_m": {"Ba": 88, "Al": 476, "Si": 769, "O": 341}, "rms_displacement_along_one_axis_at_298_K_Å": {"Ba": 0.093, "Al": 0.075, "Si": 0.073, "O": 0.098}, "rms_displacement_along_one_axis_at_0_K_Å": {"Ba": 0.039, "Al": 0.044, "Si": 0.042, "O": 0.059}, "rms_displacement_by_axis_at_298_K_Å": {"Ba": {"a": 0.087, "b": 0.088, "c": 0.103}, "Al": {"a": 0.075, "b": 0.072, "c": 0.077}, "Si": {"a": 0.073, "b": 0.07, "c": 0.075}, "O": {"a": 0.098, "b": 0.097, "c": 0.099}}}, "measured": ["Measured on BaAl2Si2O8 (phase not stated): standard entropy 236.8 J/(mol K) (298 K).", "Measured on BaAl2Si2O8 (phase not stated): standard entropy 18.22 J/(K·mol of atoms) (298 K)."], "ground_state": {"method": "r²SCAN", "program": "dft", "energy_above_hull_meV_per_atom": 0, "magnetic_order": "none"}, "notes_on_the_results": {"notes": ["The zone's boundary is listed only where a wave doubles the cell. The softest mode there has 48% of its kinetic energy on Ba, 32% on O and 12% on Si, and moves the atoms mostly along c. O moves furthest."]}, "run_times": {"this_property": ["r²SCAN single point, 352 runs: from 8 s (52 atoms, 16 k-points) to 72 s (104 atoms, 2×2×2 k-mesh) on 16 vCPUs, summing to 3.0 h.", "r²SCAN DFPT permittivity and Born charges with their ground state (52 atoms, 16 k-points, further k-points of its own for the field's response): 56 s on 16 vCPUs (Intel Xeon).", "phonopy, phonon spectrum and thermal properties from given force constants (52 atoms): 44 s on 4 vCPUs (Intel Xeon).", "phonopy, phonon density of states from given force constants (52 atoms): 5 s on 4 vCPUs (Intel Xeon).", "phonopy, phonon dispersion from given force constants (52 atoms): 4 s on 4 vCPUs (Intel Xeon).", "Together these used 48 vCPU-hours."]}}